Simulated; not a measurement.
{"property": "capture of carriers at a defect's level", "host": "α-quartz SiO₂", "formula": "SiO2", "space_group": "P3_221", "defect": "Ag on a site of Si", "symbol": "Ag_Si", "level": "(+1/0)", "series": ["Capture at the levels of Ag_Si in α-quartz SiO₂", "Capture at the (+1/0) level of Ag_Si in α-quartz SiO₂, alone and with a neighbouring defect", "Capture at the (+1/0) level of defects on a site of Si in α-quartz SiO₂", "Capture at the (+1/0) level of Ag on a cation's site, in several hosts"], "method": "Every value is calculated by DFT, and not measured, in our plane-wave PAW DFT code. Each is under its method's name: the screened hybrid HSE06; DD-r²SCAN, which is r²SCAN with a share of 1/ε∞ = 0.417 of unscreened exact exchange; the middle-range hybrid HISS; or plain r²SCAN, whose gap is too narrow. The cell has 144 sites, on r²SCAN's lattice, with one mean-value k-point and smooth cutoffs centred on 510 eV (HSE06 and HISS) and 540 eV (DD-r²SCAN and r²SCAN). Each charge's start came from a search of many sites, shapes and spins in r²SCAN and HSE06. HSE06 relaxed those starts. To find two states that a downhill path joins, one charge's structure is then given the other charge and relaxed. Each method relaxed both states at those spins, and followed each along the line through the minima, with closed shells kept unpolarised. Lower electronic states were searched for at both minima's structures, and not at the other points. The points take a looser SCF tolerance than the default, which moved a test's energy by under 0.2 meV. Where the carrier leaves its orbital on the defect, the difference of the two curves is extended as a straight line. Levels have Kumagai and Oba's correction (Phys. Rev. B 89, 195205), and count from that method's own band edges. The ions beyond the cell are added, as a second vibration that a point charge displaces, to the relaxation energies, Huang–Rhys factors, light, barriers and cross-sections. Cross-sections follow Alkauskas, Yan and Van de Walle (Phys. Rev. B 90, 075202), on each method's anharmonic curves. All take HSE06's electron–phonon coupling with the bands within 26 meV of the edge, uncorrected for the cell's charge, and a point charge's Sommerfeld factor at HSE06's harmonic mean mass. That analysis is by our own code. There is no spin–orbit coupling, dispersion term, vibrational entropy or narrowing of the gap by vibrations.", "lab_check": {"result": "This kind missed most of the marks that were set before it was compared with measurements. Only its levels passed. The figures are HSE06's, mostly for Si, Ge and GaN, and no gate oxide or silicon nitride was checked.", "levels": "Passed in HSE06 and DD-r²SCAN, and missed in the other two. 55 of 57 were found, and missed by 0.13 eV on average (10% of the gap), and by up to 0.67. DD-r²SCAN's missed by 0.13, HISS's by 0.18 and r²SCAN's by 0.28. Differences within a host missed by 0.14 eV, which is 90% of their mean size, though those over 0.2 eV had the right sign in 93% of pairs. The only three in oxides (Ga₂O₃ and ZnO) were all about 0.4 eV too shallow (34 to 71% of their depth). HSE06's gaps of GaN and AlN are 8% too narrow, and the other hybrids' 5 to 16% too wide. Oxides' gaps may be further off.", "relaxation_energies": "Missed. 20 were too large by 0.17 eV on average (53% of the measured mean), as an offset and not a factor, and the other hybrids' were larger still. In GaN about 0.07 eV of that comes from how the measured ones are defined. Changes within a host were good to 28%, and those over 0.1 eV had the right sign in 96% of pairs. Ten phonon energies were 37% too low, largely as they leave out the ions beyond the cell.", "light": "Missed. All 16 energies were too low, by 0.45 eV on average (17%; DD-r²SCAN's missed by 12% and HISS's by 11%) and by up to 1.3 in ZnO, though changes over 0.2 eV within a host all had the right sign. Ten widths in GaN were within 11% on average, but their order was unreliable.", "cross_sections": "Missed badly. 30 of 44 got a value. The 16 that release under three times their relaxation energy were off by a median factor of 10, and by up to 10⁵. The other 14 were off by a median factor of about 6,000, and by up to 10¹⁰ or more, nearly all too low, as were all 7 at attractive centres.", "barriers": "Missed. The cross-sections' own had a value for only 11, which missed by 0.02 eV on average, or as much as their size. Of the 16 classical barriers on the curves, 8 were under 0.1 eV, and the rest were 0.12 to 2.3 eV. So a high barrier or a small cross-section here doesn't show that the real capture is slow."}, "known_error": "A random sample, of 69 levels of 25 defects, was repeated in HSE06 in a cell about twice as large, at one k-point. In gaps over 2 eV the levels moved by 0.3% of the gap on average, the relaxation energies by 1.5% of their mean and the barriers by 5% of theirs. In narrower gaps those were 1.3%, 7% and 27%, the last mostly in a few cases. Cross-sections typically moved under twofold, but at worst by over 10⁵ (in Ge). By the later, fuller set of those repeats, about one in nine distances between the minima, and one in seven Huang–Rhys factors, moved by 10% or more. Searching 26 crossings in all coordinates changed their barriers by about 20% of their mean, and lowered 5 by over 0.1 eV. In a small cell, VASP's HSE06 repeated 172 sums of the two relaxation energies to 0.3% of their mean in the wider gaps, and to 0.5% in the narrower. In one more it ended in another electronic state, and was 55% higher. A barrier that rests on an extended curve is rough. Searching 47 defects again, with three times the random moves, found a state that was over 0.1 eV lower at 5 of their 154 stable charges (3%), all in oxides.", "definitions": "Q is the mass-weighted distance along the straight line from the higher charge's minimum (x = 0) to the lower's (x = 1). A charge's relaxation energy is its energy at the other's structure above its own minimum. Its phonon energy is from the cell's curvature along Q about that minimum, and its Huang–Rhys factor counts the phonons in its relaxation. A barrier on the curves is the least classical energy at which the two states meet, with the carrier at its band's edge. Tunnelling or a crossing off the line can make a real activation energy far lower, and a repulsive centre's field adds to it. Marcus's is (released − λ)²/4λ, for the mean relaxation energy λ, where the two are within twofold. A capture is inverted if it releases more than the final charge's relaxation energy. Light's energies are vertical ones, between the level and that band's edge. They're given where they lie in the gap and both charges keep the carrier on the defect, and don't show that it glows. A width is at half height, for a Gaussian. It takes one vibration along the line for all those in the cell, and so is narrower than they would give wherever soft and stiff ones both take part. A cross-section is for direct capture by many phonons alone, into one final structure, and is the coefficient over √(3kT/m), with the density-of-states mass. It leaves out capture through excited or hydrogen-like states, other vibrations, Auger capture and light, so a real one can be far larger. The carrier is taken to be in its band, though many oxides trap holes by themselves. A host's atom between the sites, with an empty site beside it, has sometimes just swung aside by about 1 Å, with its bonds whole. A small v is a vacancy.", "notes_with_values_in_HSE06_unless_they_name_another_method": ["Some of these results are doubtful; see the notes after them."], "band_gap_eV": {"HSE06": 7.82, "DD-r²SCAN": 10.58, "HISS": 8.97, "r²SCAN": 6.61}, "level_above_valence_band_eV": {"HSE06": 0.64, "DD-r²SCAN": 2.76, "HISS": 1.28, "r²SCAN": -0.01}, "distance_between_the_minima_u½Å": {"HSE06": 3.72, "DD-r²SCAN": 3.82, "HISS": 4.19, "r²SCAN": 3.66}, "longest_move_of_an_atom_Å": {"HSE06": 0.27, "DD-r²SCAN": 0.28, "HISS": 0.26, "r²SCAN": 0.27}, "part_of_each_relaxation_energy_from_ions_beyond_the_cell_eV": 0.33, "states": [{"charge": 1, "net_spin_μB": 2, "structure_in_HSE06": "One Ag lies 0.78 Å from a 4-fold site of Si, with 4 O at 1.89 to 2.23 Å.", "relaxation_is_a_rough_one_from_an_extended_curve_in": "r²SCAN", "relaxation_energy_eV": {"HSE06": 0.98, "DD-r²SCAN": 1.14, "HISS": 1.26, "r²SCAN": 0.5}, "phonon_energy_meV": {"HSE06": 21, "DD-r²SCAN": 23, "HISS": 20, "r²SCAN": 12}, "Huang_Rhys_factor": {"HSE06": 34.0, "DD-r²SCAN": 38.0, "HISS": 49.0, "r²SCAN": 16.0}}, {"charge": 0, "net_spin_μB": 1, "structure_in_HSE06": "One Ag lies 0.50 Å from a 4-fold site of Si, with 4 O at 1.89 to 2.05 Å.", "relaxation_energy_eV": {"HSE06": 1.04, "DD-r²SCAN": 1.39, "HISS": 1.13, "r²SCAN": 0.64}, "phonon_energy_meV": {"HSE06": 22, "DD-r²SCAN": 25, "HISS": 27, "r²SCAN": 15}, "Huang_Rhys_factor": {"HSE06": 34.0, "DD-r²SCAN": 44.0, "HISS": 32.0, "r²SCAN": 23.0}}], "electron_capture": {"reaction": "Ag_Si(+1) + e⁻ → Ag_Si(0)", "centre": "attractive", "energy_released_eV": {"HSE06": 7.19, "DD-r²SCAN": 7.83, "HISS": 7.7, "r²SCAN": 6.61}, "barrier_rests_on_an_extended_curve_in": "HSE06, DD-r²SCAN and r²SCAN", "barrier_on_the_curves_eV": {"HSE06": "over 2.5", "DD-r²SCAN": "over 2.5", "HISS": "over 2.5", "r²SCAN": "over 2.5"}, "Marcus's_barrier_eV": {"HSE06": "over 2.5", "DD-r²SCAN": "over 2.5", "HISS": "over 2.5", "r²SCAN": "over 2.5"}, "emitted_light_eV": {"HSE06": 6.14, "DD-r²SCAN": 6.44, "HISS": 6.57, "r²SCAN": 5.97}, "its_width_at_0_K_eV": {"HSE06": 0.54, "HISS": 0.52, "r²SCAN": 0.5}, "absorbed_light_that_frees_the_carrier_eV": {"DD-r²SCAN": 8.97, "HISS": 8.95}, "doubts_on_the_cross_section": "In HSE06 the capture releases over three times its relaxation energy, where one vibration gives far too little, and other routes usually take over. An attractive centre often captures much faster through its hydrogen-like states.", "direct_multiphonon_cross_section_at_300_K_cm²": {"HSE06": "under 1e-24"}, "in_HSE06": {"coupling_eV_per_u½Å": 0.0086, "coupling_taken_at": "Ag_Si(+1)", "Sommerfeld_factor_at_300_K": 25.0}}, "hole_capture": {"reaction": "Ag_Si(0) + h⁺ → Ag_Si(+1)", "centre": "neutral", "energy_released_eV": {"HSE06": 0.64, "DD-r²SCAN": 2.76, "HISS": 1.28, "r²SCAN": -0.01}, "barrier_rests_on_an_extended_curve_in": "DD-r²SCAN", "barrier_on_the_curves_eV": {"HSE06": 0.04, "HISS": 0.0}, "Marcus's_barrier_eV": {"HSE06": 0.03, "DD-r²SCAN": 0.44, "HISS": 0.0, "r²SCAN": 0.15}, "emitted_light_eV": {"DD-r²SCAN": 1.61}, "its_width_at_0_K_eV": {"DD-r²SCAN": 0.53}, "absorbed_light_that_frees_the_carrier_eV": {"HSE06": 1.68, "DD-r²SCAN": 4.14, "HISS": 2.4, "r²SCAN": 0.64}, "doubts_on_the_cross_section": "The coupling along the line is very weak, as it is where symmetry forbids it, so other vibrations, or a band just past the edge, may carry the capture.", "direct_multiphonon_cross_section_at_300_K_cm²": {"HSE06": 2.3e-17}, "in_HSE06": {"coupling_eV_per_u½Å": 0.001, "coupling_taken_at": "Ag_Si(+1)", "Sommerfeld_factor_at_300_K": 1.0, "coefficient_at_300_K_cm³_per_s": 1.3e-10, "cross_section_cm²": {"150 K": 3.3e-17, "450 K": 1.9e-17}, "its_activation_energy_near_300_K_eV": -0.01}}, "agreement_between_methods": {"the_level_lies": {"in the gap's lower half": "HSE06, DD-r²SCAN and HISS", "outside the gap": "r²SCAN"}, "the_lower_barrier_on_the_curves_is": {"the hole's": "HSE06, DD-r²SCAN, HISS and r²SCAN"}, "the_electron's_capture_is": {"inverted": "HSE06, DD-r²SCAN, HISS and r²SCAN"}, "the_hole's_capture_is": {"not inverted": "HSE06 and r²SCAN", "inverted": "DD-r²SCAN and HISS"}, "range_of_λ_among_the_hybrids_as_percent_of_its_mean": 22}, "atoms_in_HSE06": {"bonds_and_near_distances_that_change_most_Å_from_+1_to_0": ["O3–Ag1 2.232 → 2.049", "O4–Ag1 2.233 → 2.052", "O2–O3 3.16 → 3.04", "Si1–O3 1.694 → 1.645", "Si2–O4 1.694 → 1.646", "Si2–O7 1.592 → 1.613", "Si1–O6 1.592 → 1.613"], "columns": "atom | place at x = 0, in Å from the defect's middle | move to x = 1, in Å | moments at x = 0 and 1, in μB | Bader charges likewise", "nearest_atoms": ["Ag1 | 0.00 0.00 0.00 | -0.13 0.23 0.00 | 0.05 0.11 | 1.34 1.40", "O2 | -1.50 -1.06 0.46 | -0.06 0.13 -0.04 | -0.24 -0.04 | -1.19 -1.28", "O3 | -0.34 1.73 1.37 | -0.07 -0.04 0.04 | 0.85 0.43 | -0.81 -1.10", "O4 | -1.32 1.15 -1.38 | 0.06 0.05 -0.04 | 0.87 0.44 | -0.81 -1.10", "Si1 | 0.64 3.01 1.88 | -0.02 -0.11 -0.04 | 0.03 0.02 | 3.33 3.33", "Si2 | -2.93 0.95 -1.89 | 0.10 -0.04 0.03 | 0.03 0.02 | 3.33 3.33", "O5 | -2.76 -0.18 -3.00 | -0.11 -0.08 0.04 | 0.07 0.00 | -1.63 -1.67", "O6 | -0.34 4.09 2.51 | 0.00 -0.10 0.03 | 0.00 0.02 | -1.67 -1.66", "O7 | -3.37 2.35 -2.52 | 0.09 -0.05 -0.03 | 0.00 0.02 | -1.67 -1.66"]}, "curves_in_HSE06": {"columns": "x | Q in u½Å | the cell's energy in eV above its own minimum, of Ag_Si(+1) | of Ag_Si(0). Brackets mark a point that the curve leaves out, as one charge's electrons are changing their state there or before it, and a dash one that wasn't obtained.", "points": ["-1.94 | -7.22 | 2.599 | –", "-1.41 | -5.26 | 1.395 | –", "-0.92 | -3.41 | 0.594 | (2.176)", "-0.44 | -1.63 | 0.138 | 1.358", "0.00 | 0.00 | 0.000 | 0.711", "0.25 | 0.93 | 0.045 | 0.417", "0.50 | 1.86 | 0.180 | 0.193", "0.75 | 2.79 | 0.389 | 0.050", "1.00 | 3.72 | 0.650 | 0.000", "1.42 | 5.29 | (0.937) | 0.158", "1.81 | 6.75 | – | 0.617", "2.21 | 8.21 | – | 1.410", "2.61 | 9.73 | – | 2.601"]}, "host_crystal": {"primitive_cell_Å": ["4.9192 0.0000 0.0000", "-2.4596 4.2602 0.0000", "0.0000 0.0000 5.4160"], "supercell_matrix": [[-2, 1, 0], [-2, -3, 0], [2, 1, 2]], "nearest_image_Å": 13, "means_over_directions_in_r²SCAN": {"optical_permittivity": 2.4, "static_permittivity": 4.5, "mean_longitudinal_optical_phonon_meV": 124}, "masses_of_one_band_and_valley_in_HSE06": {"electron": {"density_of_states": 0.49, "harmonic_mean": 0.49}, "hole": {"density_of_states": 4.2, "harmonic_mean": 3.0}}}, "notes_on_the_results": {"notes_with_values_in_HSE06_unless_they_name_another_method": ["The search for starts, in HSE06 or r²SCAN, met a state well under its own lowest Ag_Si(+1), at this charge or another, in which the host had rearranged further or another defect had formed. That state wasn't taken as a start.", "In HSE06 and DD-r²SCAN a second electron changes its orbital between the two states, so a real capture probably passes through an excited state.", "In DD-r²SCAN, HISS and r²SCAN an atom ended over 0.25 Å from its start, so the values are for another structure than HSE06's.", "In DD-r²SCAN the carrier changes its orbital on the defect between the minima. The curves keep to one orbital, so barriers beyond that change are less sure.", "In r²SCAN the level lies outside the gap, so one of the two charges would give up its carrier to a band.", "A level that involves a strongly relaxed state can depend on the cell. "]}, "run_times": ["HSE06 relaxation and search for lower electronic states in our DFT code, 3 runs (144 atoms): 21 to 46 s each on one H100.", "HSE06 in our DFT code: both charges' relaxations, the points of both curves, and the searches for lower electronic states (144 atoms): 238 s on one H100.", "HSE06 relaxation of the perfect supercell, and band edges in the primitive cell, in our DFT code (144 atoms): 15 s on one H200.", "HSE06 electron–phonon couplings with the band edges in our DFT code (144 atoms): 101 s on one H100.", "DD-r²SCAN in our DFT code: both charges' relaxations, the points of both curves, and the searches for lower electronic states (144 atoms): 552 s on one H100.", "DD-r²SCAN relaxation of the perfect supercell, and band edges in the primitive cell, in our DFT code (144 atoms): 14 s on one H200.", "HISS in our DFT code: both charges' relaxations, the points of both curves, and the searches for lower electronic states (144 atoms): 375 s on one H100.", "HISS relaxation of the perfect supercell, and band edges in the primitive cell, in our DFT code (144 atoms): 24 s on one H200.", "r²SCAN in our DFT code: both charges' relaxations, the points of both curves, and the searches for lower electronic states (144 atoms): 1,104 s on 32 vCPUs (AMD EPYC 9755).", "r²SCAN relaxation of the perfect supercell, and band edges in the primitive cell, in our DFT code (144 atoms): 10 s on 32 vCPUs (AMD EPYC)."]}